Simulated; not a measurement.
{"formula": "Ni2V2O7", "space_group": "P2_1/c", "property": "a calculation that gave no result", "of": {"calculation": "magnetocrystalline anisotropy", "settings": {"functional": "r2SCAN", "self-consistent": false}}, "method": {"name": "magnetocrystalline anisotropy, for the crystal as relaxed in r²SCAN+U (U = 2.4 eV on Ni and 1 eV on V)", "program": "dft"}, "notes": ["The remaining notes are on the crystal's structure and ground state.", "In our tests on oxides of divalent Mn or Ni, the gap in r²SCAN with a U was mostly too narrow, by up to 1.8 eV.", "r²SCAN+U can choose the wrong magnetic order, or give one to a crystal that really has none."], "caution": "The crystal's structure or ground state is in some doubt; see the notes after the results.", "structure": {"cell": {"a": 6.533, "b": 8.295, "c": 9.36, "beta": 99.97}, "sites": [["Ni", "4e", 0.1464, 0.1215, 0.4633], ["Ni", "4e", 0.3035, 0.1127, 0.1792], ["V", "4e", 0.1942, 0.0191, 0.8128], ["V", "4e", 0.3621, 0.7404, 0.0314], ["O", "4e", 0.0282, 0.0836, 0.2477], ["O", "4e", 0.1466, 0.6206, 0.9932], ["O", "4e", 0.1692, 0.1308, 0.9599], ["O", "4e", 0.2558, 0.1416, 0.6813], ["O", "4e", 0.3207, 0.6257, 0.6519], ["O", "4e", 0.3962, 0.6305, 0.3762], ["O", "4e", 0.4272, 0.1261, 0.3949]], "relaxed_in": "r²SCAN+U (U = 2.4 eV on Ni and 1 eV on V)", "starting_structure": "a measured one from the Crystallography Open Database"}, "ground_state": {"method": "r²SCAN+U", "program": "dft", "energy_above_hull_meV_per_atom": 0, "magnetic_order": "antiferromagnetic", "kind_of_order_is_decided_in_this_method": false}, "notes_on_the_results": {"notes": ["The anisotropy is not settled, since the spins' response to spin–orbit coupling comes out unstable. An unstable response may be the method's fault, or the calculated collinear order may be no minimum.", "The remaining notes are on the crystal's structure and ground state.", "The magnetic order is undecided, since the lowest states are too close to rank with confidence."]}, "run_times": {"this_calculation": ["r²SCAN single point with force-theorem magnetic anisotropy, stopped by an error, 3 runs (44 atoms, 24 k-points, spin-polarised): 3.5 to 6.6 min each on 16 vCPUs, summing to 14 min."]}}